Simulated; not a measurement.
{"formula": "MnGa4", "space_group": "Im-3m", "property": "vacancy", "of": {"defect": "Mn vacancy", "charge": 0}, "method": {"name": "r²SCAN supercell, relaxed in a fixed cell", "program": "dft", "known_error": "In 25 pure metals the vacancy's energy was 0.3 eV from the measured one on average and up to 1.1 eV off; no alloy or metallic compound was checked, and of magnetic compounds only two oxides, whose O vacancies were 0.3 and 0.9 eV too high."}, "notes": ["It is in an antiferromagnetic supercell of 60 atoms that repeats every 9.6 Å.", "In the compound the chemical potential of Mn is at most its element's, and wherever it is lower, the vacancy costs less by as much.", "The remaining notes are on the crystal's structure and ground state.", "r²SCAN can give a metal moments that are too large, or that the real one lacks, and can choose the wrong order."], "values": {"formation_energy_with_its_atom_put_in_its_element_eV": 2.6, "the_same_with_no_atom_moved_eV": 3.13, "element_as": "antiferromagnetic δ-Mn (space group Im-3m, lower in r²SCAN than its usual form)", "change_of_net_moment_muB": 3.9}, "structure": {"cell": {"a": 5.568}, "sites": [["Mn", "2a", 0, 0, 0], ["Ga", "8c", 0.25, 0.25, 0.25]], "relaxed_in": "r²SCAN", "starting_structure": "a calculated one from the Materials Project"}, "ground_state": {"method": "r²SCAN", "program": "dft", "energy_above_hull_meV_per_atom": 0, "magnetic_order": "antiferromagnetic"}, "notes_on_the_results": {"notes": ["Relaxing moves the nearest atoms: 8 Ga by 0.11 Å inwards on average.", "A learned potential (PET-OMat) gave DFT its first guess, and found no other low minimum by pushing the atoms around this vacancy."]}, "run_times": {"this_property": ["The learned potential PET-OMat, relaxations of a supercell with a vacancy (59 atoms, 1 defect position): 21 s on 16 vCPUs (Intel Xeon).", "r²SCAN relaxation in a fixed cell, 2 runs (18 k-points, spin-polarised, 4 steps): 6.2 min (60 atoms) and 7.4 min (59 atoms) on 16 vCPUs (AMD EPYC).", "r²SCAN single point, 2 runs (spin-polarised): 2.0 min (59 atoms, 18 k-points) and 2.7 min (10 atoms, 864 k-points) on 16 vCPUs (AMD EPYC).", "r²SCAN single point (10 atoms, 108 k-points, spin-polarised): 22 s on 4 vCPUs (AMD EPYC).", "r²SCAN single point (59 atoms, 144 k-points, spin-polarised): 12 min on 32 vCPUs (Intel Xeon).", "Together these used 11 vCPU-hours.", "Its runs, timed or not, include those on the perfect crystal, but not any shared ones behind its element's energy."]}}